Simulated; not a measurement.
{"formula": "Y2AuB2", "space_group": "Cmmm", "property": "plasma frequency and Fermi velocity", "method": {"name": "r²SCAN", "program": "The DFT code and BoltzTraP2 26.3.1", "known_error": "In our tests on 28 metals, its plasma frequencies missed the measured ones by 13% in the median and were mostly too high, most of all in the magnets Fe and FeSn, at 1.7 and 2.6 times the measured."}, "notes": ["BoltzTraP2 interpolated the bands from 385 irreducible k-points. The sums over the Fermi surface are at 300 K, without spin–orbit coupling. The plasma frequency is Drude's, unscreened. All electrons are taken to have one mean free path λ, which isn't calculated. Correlations that make electrons heavier are left out.", "These are the figures of the magnetic order that is given, and can change much with that order."], "caution": "The crystal's structure or ground state is in some doubt; see the notes after the results.", "values": {"plasma_frequency_eV": 5.42, "rms_fermi_velocity_1e5_m_per_s": 5.5, "resistivity_times_mean_free_path_1e-16_ohm_m2": 10.1, "lowest_plasma_frequency_eV": 4.21, "highest_plasma_frequency_eV": 6.92, "resistivity_times_mean_free_path_along_best_axis_1e-16_ohm_m2": 6.44, "resistivity_times_mean_free_path_along_worst_axis_1e-16_ohm_m2": 15.5, "spin_polarisation_of_current_percent": 4}, "structure": {"cell": {"a": 3.206, "b": 14.534, "c": 3.616}, "sites": [["Y", "4i", 0, 0.1362, 0], ["Au", "2c", 0.5, 0, 0.5], ["B", "4j", 0, 0.2691, 0.5]], "relaxed_in": "r²SCAN", "starting_structure": "a calculated one from the Open Quantum Materials Database"}, "ground_state": {"method": "r²SCAN", "program": "dft", "energy_above_hull_meV_per_atom": 102, "magnetic_order": "ferromagnetic", "kind_of_order_is_decided_in_this_method": false}, "notes_on_the_results": {"notes": ["The plasma frequency is 6.92 eV along a, 4.76 along b and 4.21 along c, with a root mean square of 5.42.", "The resistivity times λ is 6.44 × 10⁻¹⁶ Ω m² along a, 13.0 along b and 15.5 along c, with a harmonic mean of 10.1.", "The mean plasma frequency is 3.92 eV for the majority spin and 3.75 eV for the minority spin, which add in squares. In these sums the two spins have 0.30 and 0.32 states per eV and atom, with root-mean-square velocities of 5.70 and 5.31 × 10⁵ m/s. With one relaxation time, the current's spin polarisation is 4%, in favour of the majority spin.", "The remaining notes are on the crystal's structure and ground state.", "The magnetic order is undecided, since the lowest states are too close to rank with confidence. DFT often gives a metal weak moments that the real one lacks, so this one's may not be real."]}, "run_times": {"this_property": ["r²SCAN single point with band energies, 3 runs (5 atoms, 1,050 k-points, spin-polarised): from 9 s (bands at 385 k-points) to 12 s (bands at 320 k-points) on 16 vCPUs (AMD EPYC), summing to 32 s.", "BoltzTraP2, band interpolation and Boltzmann transport, 2 runs (5 atoms, 8 bands): 13 s (190 irreducible k-points) and 15 s (385 irreducible k-points) on 4 vCPUs (AMD EPYC).", "Together these used 10 vCPU-minutes."]}}